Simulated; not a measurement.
{"formula": "SrMgF4", "space_group": "P2_1", "property": "the band gap in LAK, TASK, mTASK or HLE17, semilocal stand-ins for a hybrid", "method": {"name": "a meta-GGA made for gaps, starting from the crystal as relaxed in r²SCAN", "program": "VASP 6.6.1", "settings": {"functional": "LAK"}, "run_in": "LAK", "in_general": "Each meta-GGA is self-consistent on the ground state's structure and magnetic order, without spin–orbit coupling. Against measured gaps, our mean signed errors for s–p semiconductors and for insulators over 4.5 eV were: TASK +0.1 and −0.5 eV, mTASK +0.4 and +0.5, LAK −0.2 and −2.4, HLE17 −0.3 and −1.7, and r²SCAN −0.6 and −2.5. All were low for oxides with empty d shells, and TASK averaged −0.7 in oxides and fluorides. VASP gives the levels, and our own scripts find the band edges. Any check in GPAW calls Libxc through a wrapper of our own for LAK and HLE17, and makes some of its PAW files afresh."}, "structure": {"cell": {"a": 7.473, "b": 16.888, "c": 7.801, "beta": 105}, "sites": [["Sr", "2a", 0.1576, 0, 0.1632], ["Sr", "2a", 0.1521, 0.67, 0.6604], ["Sr", "2a", 0.1681, 0.3349, 0.6652], ["Sr", "2a", 0.1821, 0.6799, 0.1679], ["Sr", "2a", 0.2151, 0.0187, 0.683], ["Sr", "2a", 0.2318, 0.3542, 0.1828], ["Mg", "2a", 0.3263, 0.8596, 0.4563], ["Mg", "2a", 0.3262, 0.8571, 0.9559], ["Mg", "2a", 0.3319, 0.1936, 0.9598], ["Mg", "2a", 0.3387, 0.1927, 0.4557], ["Mg", "2a", 0.3383, 0.5245, 0.4621], ["Mg", "2a", 0.3428, 0.5251, 0.9584], ["F", "2a", 0.0892, 0.9198, 0.8712], ["F", "2a", 0.0958, 0.5839, 0.3864], ["F", "2a", 0.0984, 0.9248, 0.4287], ["F", "2a", 0.1006, 0.2591, 0.9276], ["F", "2a", 0.113, 0.2598, 0.3744], ["F", "2a", 0.1118, 0.5888, 0.9134], ["F", "2a", 0.16, 0.7656, 0.4276], ["F", "2a", 0.171, 0.1002, 0.4007], ["F", "2a", 0.172, 0.4334, 0.9029], ["F", "2a", 0.177, 0.0989, 0.9388], ["F", "2a", 0.2124, 0.4256, 0.446], ["F", "2a", 0.2091, 0.756, 0.9098], ["F", "2a", 0.275, 0.1906, 0.6921], ["F", "2a", 0.2763, 0.859, 0.1942], ["F", "2a", 0.3372, 0.5467, 0.7099], ["F", "2a", 0.3495, 0.507, 0.2118], ["F", "2a", 0.3821, 0.8705, 0.7192], ["F", "2a", 0.3841, 0.2072, 0.2193], ["F", "2a", 0.4206, 0.9723, 0.4557], ["F", "2a", 0.4237, 0.9681, 0.0051], ["F", "2a", 0.4312, 0.3054, 0.9497], ["F", "2a", 0.4344, 0.634, 0.4464], ["F", "2a", 0.4515, 0.2982, 0.5249], ["F", "2a", 0.4521, 0.63, 0.0381]], "relaxed_in": "r²SCAN", "starting_structure": "a measured one from the Crystallography Open Database"}, "values": {"band_gap_in_LAK_in_eV": 7.55, "excess_of_the_least_direct_gap_over_the_band_gap_in_LAK_in_eV": 0}, "notes_on_the_results": {"notes": ["Band gap in LAK, by VASP, on the structure that r²SCAN gave: 7.55 eV, direct, at Γ.", "Band gap in r²SCAN itself, by our DFT code in the ground state: 7.72 eV, direct, at Γ."]}, "run_times": {"this_calculation": ["VASP, LAK ground state and band-edge search (72 atoms, 12 k-points): 2.5 h on 16 vCPUs (AMD EPYC)."]}}